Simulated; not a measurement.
{"formula": "Tl2SeO4", "space_group": "P2_12_12_1", "property": "refractive index and optical absorption", "method": {"name": "r²SCAN by independent particles, moved to HSE06's gap, without excitons, local fields, phonons or spin–orbit coupling", "program": "dft", "known_error": "In our tests on 54 crystals with direct gaps over 1.2 eV, it missed the refractive index measured below the gap by 3% on average, while Abbe numbers were about a quarter too high, and absorption near the edge was often only half the measured."}, "notes": ["If p, d or f levels of Tl form a band edge, spin–orbit coupling mixes them, which can brighten a weak or forbidden transition, though not one that parity forbids.", "The onsets share the error of HSE06's gap. In our tests on 56 compounds of Tl, Pb or Bi, HSE06 without spin–orbit coupling missed the measured gap by 0.5 eV on average, and was usually too wide.", "Coordinates of k are in the reciprocal axes of the conventional cell.", "The remaining notes are on the crystal's structure and ground state.", "The gap in r²SCAN is typically 20 to 30% too narrow, by our tests.", "With spin–orbit coupling a gap in r²SCAN is usually too narrow, so it needn't be nearer the real one than the gap without."], "caution": "Some of these results are doubtful; see the notes after them.", "structure": {"cell": {"a": 6.325, "b": 7.905, "c": 10.629}, "sites": [["Tl", "4a", 0.0256, 0.0768, 0.0801], ["Tl", "4a", 0.0262, 0.2431, 0.7148], ["Se", "4a", 0.0095, 0.5461, 0.0843], ["O", "4a", 0.0513, 0.9487, 0.5492], ["O", "4a", 0.0781, 0.7429, 0.0519], ["O", "4a", 0.1976, 0.0378, 0.3207], ["O", "4a", 0.2102, 0.4501, 0.1532]], "relaxed_in": "r²SCAN", "starting_structure": "a calculated one from the Materials Project"}, "values": {"refractive_index_at_long_wavelengths": 1.97, "electronic_permittivity": 3.9, "refractive_index_at_589_nm": 2.03, "birefringence_at_long_wavelengths": 0.004, "birefringence_at_589_nm": 0.004, "abbe_number": 24, "onset_of_direct_absorption_at_1_per_μm_eV": 4.64, "onset_above_band_gap_eV": 0.05, "onset_of_direct_absorption_at_10_per_μm_eV": 4.71, "direct_absorption_at_589_nm_per_μm": 0, "efficiency_of_an_ideal_solar_cell_0.5_μm_thick_by_direct_absorption_percent": 0.0}, "measured": ["Measured on Tl2SeO4 (Pnma): refractive index 1.9493 (at 589 nm, least principal value).", "Measured on Tl2SeO4 (Pnma): refractive index 1.964 (at 589 nm, greatest principal value)."], "ground_state": {"method": "r²SCAN", "program": "dft", "energy_above_hull_meV_per_atom": 0, "magnetic_order": "none"}, "notes_on_the_results": {"notes": ["Every transition is moved up by 0.74 eV, which makes the least direct gap 4.64 eV, as in HSE06. The band gap in HSE06 is 4.60 eV, and without phonons nothing is absorbed between the two.", "The transition across r²SCAN's least direct gap, at a point near k = (0.38, 0.44, 0.01), is weak: its Kane energy 2|p|²/m is 0.97 eV, as a mean over polarisations (2.2 along a, 0.55 along b and 0.21 along c). Several states lie at each end, and the Kane energy is summed over those at one end. The first transition at that point whose mean Kane energy is 1 eV or more lies 0.19 eV higher. But absorption is strong just above that gap, so the transition across the least direct gap doesn't describe the edge.", "The polarisations' onsets lie close together: their spread, from where one reaches 1 per μm to where all do, is 0.02 eV.", "Up to 12 eV, the mean ε₂, smoothed by 0.1 eV, has peaks of 3.7 at 5.1 eV, 5.1 at 6.7 eV, 4.4 at 8.9 eV and 3.7 at 10.2 eV.", "Spin–orbit coupling, which is left out, narrows the least direct gap by 0.17 eV, and may move the onsets by as much.", "The remaining notes are on the crystal's structure and ground state.", "The ground state's band edges weren't searched for again with spin–orbit coupling, so its gap with that may be too wide."]}, "run_times": {"this_property": ["HSE06 single point with band energies (28 atoms, 12 k-points, bands at 10 k-points): 56 s on 16 vCPUs (AMD EPYC).", "r²SCAN single point with independent-particle optics (28 atoms, 36 k-points, 18-point k-mesh for the optics, 236 bands, k·p interpolation between the k-points): 4.8 min on 4 vCPUs (Intel Xeon).", "r²SCAN single point with independent-particle optics (28 atoms, 36 k-points, 1 k-point for the optics, 56 empty bands): 2.8 min on 4 vCPUs (Intel Xeon).", "Together these used 45 vCPU-minutes."]}}